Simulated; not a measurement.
{"formula": "Sb2S", "space_group": "P-3m1", "property": "plasma frequency and Fermi velocity", "method": {"name": "r²SCAN+rVV10", "program": "The DFT code and BoltzTraP2 26.3.1", "known_error": "In our tests on 28 metals, its plasma frequencies missed the measured ones by 13% in the median and were mostly too high, most of all in the magnets Fe and FeSn, at 1.7 and 2.6 times the measured."}, "caution": "Some of these results are doubtful; see the notes after them.", "structure": {"cell": {"a": 4.096, "c": 16.978}, "sites": [["Sb", "2c", 0, 0, 0.3291], ["Sb", "2d", "1/3", "2/3", 0.0988], ["Sb", "2d", "1/3", "2/3", 0.4234], ["S", "1a", 0, 0, 0], ["S", "2d", "1/3", "2/3", 0.8224]], "relaxed_in": "r²SCAN+rVV10", "starting_structure": "a calculated one from the Alexandria database"}, "values": {"plasma_frequency_eV": null, "rms_fermi_velocity_1e5_m_per_s": null, "resistivity_times_mean_free_path_1e-16_ohm_m2": null}, "ground_state": {"method": "r²SCAN+rVV10", "program": "dft", "energy_above_hull_meV_per_atom": 66, "magnetic_order": "none"}, "notes_on_the_results": {"notes": ["The sums over the Fermi surface are at 300 K, without spin–orbit coupling. The plasma frequency is Drude's, unscreened. All electrons are taken to have one mean free path λ, which isn't calculated. Correlations that make electrons heavier are left out. The figures below failed a check, so they are only a guide, and aren't given as values.", "The plasma frequency is 0.98 eV in the ab plane and 0.65 along c, with a root mean square of 0.88. The root-mean-square velocity is 4.62 × 10⁵ m/s.", "The resistivity times λ is 267 × 10⁻¹⁶ Ω m² in the ab plane and 497 along c, with a harmonic mean of 315.", "These figures aren't quite converged: between the two densest k-meshes that were used, the lowest, the middle and the highest plasma frequency differ by 0.03, 0.05 and 0.05 eV, and their root mean square by 5%.", "These figures fail our check of the slopes at some points, where the interpolated ones are about 7% too shallow.", "The remaining notes are on the crystal's structure and ground state.", "The ground state's bands, in r²SCAN+rVV10, touch or overlap only slightly, and that functional can close a real gap."]}, "run_times": {"this_property": ["r²SCAN+rVV10 single point with band energies (9 atoms, 144 k-points, bands at 42 k-points): 15 s on 4 vCPUs (Intel Xeon).", "r²SCAN+rVV10 single point with band energies, 20 runs (9 atoms, 144 k-points): from 8 s (bands at 101 k-points) to 57 s (bands at 2,096 k-points) on 16 vCPUs, summing to 10 min.", "BoltzTraP2, band interpolation and Boltzmann transport, 5 runs (9 atoms, 3 bands): from 2 s (42 irreducible k-points) to 20 s (1,909 irreducible k-points) on 4 vCPUs (AMD EPYC), summing to 33 s.", "BoltzTraP2, band interpolation and Boltzmann transport, 2 runs (9 atoms, 3 bands): 89 s (5,102 irreducible k-points) and 18 min (14,674 irreducible k-points) on 32 vCPUs.", "Together these used 13 vCPU-hours."]}}